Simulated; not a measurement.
{"formula": "MoFe2P12", "space_group": "Pbcn", "property": "point defect", "of": {"defect": "Ge on P's site", "site": ["P", "8d", 0.1686, 0.016, 0.8044]}, "method": {"name": "r²SCAN supercell at one k-point, searched from several starting structures in PBEsol, corrected for its size, and set against HSE06's band edges", "program": "VASP 6.6.1, with our DFT code for the band edges and the permittivity, and pydefect 0.10.1 for the correction", "known_error": "Twenty-four acceptors' levels were 0.26 eV from measured ones on average, and mostly too deep; formation energies were 0.5 eV off for Schottky and Frenkel pairs, nearly all in halides, and a like calculation of neutral oxygen vacancies was 0.8 eV off."}, "notes": ["This method can miss carriers that trap themselves on low-spin Co in its oxides, so it may miss one on Fe here, and a shallow level may in truth be deep.", "Only the nearest neighbours are listed, so longer bonds may be left out. HSE06 may make the gap of a non-magnetic compound of Fe far too wide, as it does pyrite's by over 1 eV, so levels may lie nearer one edge or both than is given. The edges' error also passes into the formation energies of charged states, and of those with a shallow or localised carrier.", "The remaining notes are on the crystal's structure and ground state.", "r²SCAN puts the magnetic metals Cr, Fe and Co too low in energy beside many of their compounds, so one that has been made can seem unstable, most of all where that element is among its competing phases."], "caution": "The crystal's structure or ground state is in some doubt; see the notes after the results.", "values": {"host_band_gap_eV": 0.64, "stable_charges": [0, -1], "transition_levels": [{"charges": "0/-1", "above_valence_band_eV": 0.04, "below_conduction_band_eV": 0.59, "kind": "shallow acceptor"}], "formation_energy_with_fermi_level_at_valence_band_top_eV": {"0": 1.05, "-1": 1.09}, "formation_energy_with_fermi_level_in_mid_gap_eV": 0.78, "growth_for_these_energies": {"favours_the_defect": "most", "chemical_potentials_from_elements_at_0_K_eV": {"Ge": 0.0, "P": -0.15}, "in_equilibrium_with": ["elemental Ge", "solid MoP₄ from the Materials Project", "solid MoP₂ from the Materials Project"]}}, "structure": {"cell": {"a": 13.734, "b": 5.676, "c": 11.102}, "sites": [["Mo", "4c", 0, 0.1001, 0.25], ["Fe", "8d", 0.1505, 0.3961, 0.5417], ["P", "8d", 0.0081, 0.2461, 0.6012], ["P", "8d", 0.0872, 0.4381, 0.3559], ["P", "8d", 0.0917, 0.235, 0.0609], ["P", "8d", 0.1686, 0.016, 0.8044], ["P", "8d", 0.1893, 0.3807, 0.7295], ["P", "8d", 0.2025, 0.0315, 0.5002]], "relaxed_in": "r²SCAN", "starting_structure": "a measured one from the Crystallography Open Database"}, "ground_state": {"method": "r²SCAN", "program": "our DFT code", "energy_above_hull_meV_per_atom": 3, "magnetic_order": "none"}, "notes_on_the_results": {"notes": ["Charges from +1 to −1 were calculated, in a supercell of 120 atoms whose images lie 11.4 Å apart. There, at one mean-value k-point, away from Γ, VASP relaxed ten defect structures with PBEsol, and then, with r²SCAN, the best at each charge that the defect held. A relaxation stops, often at its first step in the second functional, once it is predicted to gain under 4 meV more in the first or 8 meV in the second, and that gain is counted. One that runs out of steps may have up to 50 meV left. The size correction (after Kumagai and Oba) uses a static permittivity of 23 to 24 by axis, from our DFT code's perturbation theory with r²SCAN. That functional gives this crystal a direct gap of only 0.53 eV, so the permittivity is a rough one, from a coarse k-mesh that avoids the points of high symmetry. Of three sites it is on the one that is lowest at a charge of −1, by 0.28 and 0.54 eV in PBEsol. Its other charges were started only there, and on another site its levels may differ. Of the six sites that P has, only three were calculated.", "Aligned by the mean electrostatic potential, HSE06's valence-band top lies 0.47 eV below r²SCAN's, and its conduction-band bottom 0.06 eV above r²SCAN's, whose gap is 0.10 eV with the supercell's settings. Unless it is said below, a deep level stays put while those edges move, so its depth changes by that edge's shift.", "The level (0/−1) is shallow: no deeper state of its hole was found by a search that began in PBEsol, and a hydrogen-like model with a calculated band mass of 1.9 free-electron masses binds it by roughly 0.045 eV.", "At a charge of −1, it has 3 P at 2.30 to 2.33 Å and 1 Mo at 2.55 Å, where P had 3 P at 2.25 Å and 1 Mo at 2.48 Å.", "These energies put the crystal 3 meV per atom above its competing phases of other formulas, which is within the functional's error, so it is taken as level with them, which narrows the chemical potentials' range or fixes them.", "The remaining notes are on the crystal's structure and ground state.", "In r²SCAN, a gap as narrow as this crystal's is often half the real one, or less."]}, "run_times": {"this_property": ["Our DFT code, r²SCAN single point (60 atoms, 12 k-points): 29 s on 4 vCPUs (AMD EPYC).", "Our DFT code, HSE06 single point with band energies (60 atoms, 8 k-points, bands at 2 k-points): 6.2 min on 32 vCPUs (AMD EPYC).", "Our DFT code, r²SCAN single point with band energies (60 atoms, 45 k-points, bands at 4 k-points): 18 s on 16 vCPUs (AMD EPYC).", "Our DFT code, r²SCAN DFPT permittivity and Born charges with their ground state (60 atoms, 12 k-points): 30 min on 16 vCPUs (AMD EPYC).", "Our DFT code, r²SCAN DFPT Γ-point phonons with their ground state (60 atoms, 12 k-points): 11 h on 16 vCPUs (AMD EPYC).", "pydefect, finite-size charge corrections, 9 runs: 2 to 4 s each on 4 vCPUs (AMD EPYC), summing to 25 s.", "Its runs, timed or not, include those on the perfect crystal, and any on an element, but not those behind its hull of competing phases."]}}